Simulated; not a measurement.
{"formula": "Hf2TiIrAu2Al3", "space_group": "Amm2", "property": "Mössbauer parameters", "of": {"nucleus": "193Ir"}, "method": {"name": "r²SCAN", "program": "dft", "known_error": "These runs use's own PAW data, which differ from the ground state's."}, "notes": ["Spin–orbit coupling is left out, which can move the gradients at and beside Hf, Ir and Au. In our tests it moved some heavy elements' by next to nothing, and Bi's in Bi₂Se₃ by over half."], "structure": {"cell": {"a": 4.076, "b": 11.442, "c": 6.685}, "sites": [["Hf", "4d", 0, 0.2046, 0], ["Ti", "2a", 0, 0, 0.3908], ["Ir", "2a", 0, 0, 0.7851], ["Au", "4e", 0.5, 0.163, 0.2954], ["Al", "2b", 0.5, 0, 0.0337], ["Al", "4e", 0.5, 0.1209, 0.6714]], "relaxed_in": "r²SCAN", "starting_structure": "a calculated one from the Open Quantum Materials Database"}, "values": {"sites": {"Ir": {"isomer_shift_mm_per_s": 1.49, "quadrupole_splitting_mm_per_s": -2.19, "Vzz_1e21_V_per_m2": -14.1, "asymmetry": 0.21, "Vzz_axis": "along a"}}}, "ground_state": {"method": "r²SCAN", "program": "dft", "energy_above_hull_meV_per_atom": 11, "magnetic_order": "none"}, "notes_on_the_results": {"notes": ["The parameters are for atoms at rest. Velocities are for the γ ray of 73 keV. The splitting has the sign of eQVzz, for the ground level's tabulated quadrupole moment Q of +751 mb (Stone, IAEA, INDC(NDS)-0833, 2021).", "By Löwdin's projections in the DFT code, Ir's d orbitals hold 8.08 electrons, and dxy + dx²−y² − (dxz + dyz)/2 − dz² is −0.05, with z along the axis of Vzz. These counts move charge from anions to cations, so they compare only between sites with like neighbours, and to about 0.03 electron. A positive imbalance makes Vzz more positive, but uneven p orbitals, which aren't counted, often outweigh it.", "The isomer shift is against Ir metal, from the density at the nucleus by a straight line that is fitted to the measured shifts of 7 sites. So few sites make the known error itself unsure, and five of them are complex ions, which we calculated in salts of our own choice."]}, "run_times": {"this_property": ["r²SCAN single point with electric field gradients (9 atoms, 2,496 k-points): 5.8 min on 4 vCPUs (Intel Xeon).", "r²SCAN single point with electric field gradients on a coarser k-mesh as a check (9 atoms, 1,152 k-points): 61 s on 4 vCPUs (Intel Xeon).", "r²SCAN single point (9 atoms, 576 k-points): 55 s on 4 vCPUs (AMD EPYC).", "Together these used 31 vCPU-minutes."]}}